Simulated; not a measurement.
{"formula": "Mg2ZnGa8", "space_group": "P4/mmm", "property": "orbital make-up of the electronic states", "method": {"name": "r²SCAN, with Löwdin's projections of the states", "program": "our DFT code", "known_error": "In our tests on 61 crystals, our DFT code and VASP agreed within 0.05 eV on a centre and 1 point on a share nine times in ten, but another choice of orbitals often changes a share by 10 to 60% of itself, and typically moves a centre by 0.1 eV, or by 0.3 for an early metal's d and 0.7 for a metal's p."}, "notes": ["Our DFT code projects the states on free atoms' orbitals, made orthogonal by Löwdin's method, and our own script averages over energy, so counts and shares are approximate.", "A shell's centre is the mean energy of the middle 80% of its filled states, over all its element's atoms, and its marks are the means around their 10% and 90% points. Its count includes its share of the bonds, so a formally empty shell has one too.", "In our tests against measurement (in arXiv:1505.05245 and arXiv:2007.11150), r²SCAN put the d states of Zn and Cd 1.6 to 3.2 eV too high.", "Energies are from the Fermi level, and states are counted down to −17 eV. A shell may have gaps between its marks, so its centre is a mean and needn't be a level. Weight in a distant band can pull a mark far out, and the centre too.", "Densities of states are of both spins, and are converged to about 5%, except beside narrow peaks and in dips. Those at the Fermi level are averaged over about 0.1 eV, so beside a steep edge they take in its tail.", "The rest of the states lies in shells that aren't named, such as most elements' outer s, or in no orbital, as between the atoms. Most metals' empty p shells aren't projected on, so their neighbours' counts and shares take in part of that weight."], "values": {"filled_shells": {"Zn 3d": {"electrons_per_atom": 9.9, "centre_eV": -7.97, "lower_mark_eV": -8.2, "upper_mark_eV": -7.6}, "Ga 4s": {"electrons_per_atom": 1.3, "centre_eV": -5.8, "lower_mark_eV": -9.9, "upper_mark_eV": -1.3}, "Ga 4p": {"electrons_per_atom": 2.2, "centre_eV": -3.92, "lower_mark_eV": -8.7, "upper_mark_eV": -0.7}}, "states_at_the_fermi_level_per_eV_per_atom": 0.32, "mean_states_per_eV_per_atom_in_ranges_from_the_fermi_level": {"−1.5 to 0 eV": 0.33, "−0.3 to 0 eV": 0.33, "0 to 0.3 eV": 0.32, "0 to 1.5 eV": 0.36}, "shares_at_the_fermi_level_percent": {"Ga 4p": 63, "Ga 4s": 24, "the rest": 13}, "states_at_the_fermi_level_per_eV_per_atom_of_its_element": {"Zn 3d": 0.014, "Ga 4s": 0.11, "Ga 4p": 0.28}}, "structure": {"cell": {"a": 4.108, "c": 11.67}, "sites": [["Mg", "2g", 0, 0, 0.3243], ["Zn", "1a", 0, 0, 0], ["Ga", "2e", 0, 0.5, 0.5], ["Ga", "2h", 0.5, 0.5, 0.3123], ["Ga", "4i", 0, 0.5, 0.1415]], "relaxed_in": "r²SCAN", "starting_structure": "a calculated one from the Alexandria database"}, "ground_state": {"method": "r²SCAN", "program": "our DFT code", "energy_above_hull_meV_per_atom": 91, "magnetic_order": "none"}, "notes_on_the_results": {"notes": ["Within 1.5 eV of the Fermi level the density of states, per eV and atom and averaged over about 0.1 eV, is highest (0.40) at +1.35 eV. Within 1.5 eV of the Fermi level it is lowest (0.31) at −0.75 eV."]}, "run_times": {"this_property": ["Our DFT code, r²SCAN single point with density of states (11 atoms, 243 k-points, 1,536-point k-mesh for the density of states): 16 s on 16 vCPUs (AMD EPYC)."]}}